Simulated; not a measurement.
{"formula": "YAuSi2", "space_group": "P2_1/m", "property": "Mössbauer parameters", "of": {"nucleus": "197Au"}, "method": {"name": "r²SCAN", "program": "dft", "known_error": "Those of linear gold(I) were 11 to 38% too small, and those of square-planar gold(III) up to 1.9 mm/s off, most of all where the measured one is near zero."}, "notes": ["Spin–orbit coupling is left out, which can move the gradients at and beside Au. In our tests it moved some heavy elements' by next to nothing, and Bi's in Bi₂Se₃ by over half.", "Where the asymmetry is near 1, the signs and Vzz's axis say little.", "The line was fitted to shifts from −1.47 to +2.45 mm/s, so one outside that range may be further off."], "structure": {"cell": {"a": 4.139, "b": 4.095, "c": 9.071, "beta": 100.05}, "sites": [["Y", "2e", 0.0637, 0.25, 0.1863], ["Au", "2e", 0.3992, 0.25, 0.6673], ["Si", "2e", 0.4871, 0.25, 0.9364], ["Si", "2e", 0.8135, 0.25, 0.5016]], "relaxed_in": "r²SCAN", "starting_structure": "a calculated one from the Alexandria database"}, "values": {"sites": {"Au": {"isomer_shift_mm_per_s": null, "quadrupole_splitting_mm_per_s": -1.97, "Vzz_1e21_V_per_m2": -16.8, "asymmetry": 0.82, "Vzz_axis": "at 39° to its shortest bond (to Si)"}}}, "ground_state": {"method": "r²SCAN", "program": "dft", "energy_above_hull_meV_per_atom": 95, "magnetic_order": "none"}, "notes_on_the_results": {"notes": ["The parameters are for atoms at rest. Velocities are for the γ ray of 77.3 keV. The splitting has the sign of eQVzz, for the ground level's tabulated quadrupole moment Q of +547 mb (Stone, IAEA, INDC(NDS)-0833, 2021).", "At Au the isomer shift comes out as +3.87 mm/s.", "By Löwdin's projections in the DFT code, Au's d orbitals hold 9.52 electrons, and dxy + dx²−y² − (dxz + dyz)/2 − dz² is 0.00, with z along the axis of Vzz. These counts move charge from anions to cations, so they compare only between sites with like neighbours, and to about 0.03 electron. A positive imbalance makes Vzz more positive, but uneven p orbitals, which aren't counted, often outweigh it.", "The isomer shift is against a source in Pt, from the density at the nucleus by a straight line that is fitted to the measured shifts of 12 sites. It misses those by nearly a fifth of their range, so the shift isn't given as a value."]}, "run_times": {"this_property": ["r²SCAN single point with electric field gradients (8 atoms, 2,688 k-points): 3.2 min on 4 vCPUs (Intel Xeon).", "r²SCAN single point with electric field gradients on a coarser k-mesh as a check (8 atoms, 1,200 k-points): 2.0 min on 4 vCPUs (Intel Xeon).", "r²SCAN single point (8 atoms, 576 k-points): 10 s on 16 vCPUs (Intel Xeon).", "Together these used 23 vCPU-minutes."]}}